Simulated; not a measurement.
{"formula": "Mg4MnO5", "space_group": "C2/m", "property": "phonon spectrum", "method": {"name": "harmonic phonons by finite displacements in r²SCAN+U", "program": "The DFT code for the forces and phonopy 4.13 for the interpolation, with our own scripts for the force constants and sums", "known_error": "In our tests of r²SCAN on magnetic insulators, mostly with a U, the highest optical frequency at Γ, without any longitudinal shift, was typically 1% from the measured one and at worst 35% (17 crystals), and the entropy, which lacks the spins' part, up to 22% too low (4)."}, "notes": ["The force constants are from frozen waves at 20 distinct wavevectors, on a superlattice that is at least 12 Å across.", "Its magnetic state has less symmetry than its space group, as has any distortion that comes with it, which can split modes, and where it makes two kinds of one named point, the softer is listed.", "The LO–TO splitting is from Born charges and ε∞ found by perturbation theory with PBEsol+U, on the crystal as relaxed in PBEsol+U, with a U of 3.9 eV on Mn, so the longitudinal modes and the highest frequency are less sure than the rest.", "The optical frequencies at Γ are without the shift of the longitudinal modes.", "The sums over the modes are given whether or not the crystal survives to each temperature, and leave out anharmonicity, thermal expansion and the spins' part.", "An instability between the calculated wavevectors could be missed, as could a weak one to a uniform strain.", "The Debye temperature is that of a Debye spectrum with the same mean frequency, and can lie far from the usual one, which rests on the sound waves.", "The dispersion's lines are in the reciprocal axes of the conventional cell, and run from Γ up to the wave that doubles the primitive cell. A point with * is interpolated, which is least sure for the lowest branches, and can make a real mode imaginary. At ζ = 0 the longitudinal modes have their shift for that direction. The moments make some equivalent directions unlike. Each line is only one of those, and its indices don't say which.", "Wavevectors q are in the reciprocal axes of the conventional cell.", "The remaining notes are on the crystal's structure and ground state.", "In our tests on oxides of divalent Mn or Ni, the gap in r²SCAN with a U was mostly too narrow, by up to 1.8 eV.", "r²SCAN+U can choose the wrong magnetic order, or give one to a crystal that really has none."], "structure": {"cell": {"a": 10.002, "b": 3.003, "c": 7.392, "beta": 119.58}, "sites": [["Mg", "4i", 0.2003, 0, 0.7976], ["Mg", "4i", 0.401, 0, 0.5989], ["Mn", "2a", 0, 0, 0], ["O", "2c", 0, 0, 0.5], ["O", "4i", 0.2032, 0, 0.3067], ["O", "4i", 0.395, 0, 0.1066]], "relaxed_in": "r²SCAN+U (U = 1.7 eV on Mn)", "starting_structure": "a calculated one from the Alexandria database"}, "values": {"has_imaginary_modes": false, "highest_frequency_cm-1": 677, "optical_frequencies_at_gamma_cm-1": [175, 214, 244, 248, 260, 270, 270, 317, 342, 343, 358, 358, 373, 381, 382, 393, 398, 402, 402, 416, 421, 440, 478, 535, 542, 564, 598], "highest_longitudinal_frequency_at_gamma_cm-1": 669, "frequencies_at_zone_boundary_cm-1": {"q = (0, 0, 1/2)": [121, 124, 143, 143, 195, 219, 228, 246, 266, 283, 287, 335, 341, 356, 365, 368, 376, 377, 382, 394, 404, 414, 452, 474, 495, 510, 517, 567, 634, 674], "q = (1, 0, 1/2)": [140, 160, 164, 192, 195, 209, 255, 262, 264, 277, 294, 301, 333, 338, 339, 351, 375, 380, 387, 395, 410, 411, 415, 418, 496, 528, 557, 579, 626, 663], "q = (1, 0, 0)": [145, 164, 186, 197, 198, 209, 218, 243, 261, 275, 313, 333, 334, 339, 342, 361, 378, 383, 387, 391, 392, 405, 406, 423, 427, 521, 592, 621, 621, 652], "q = (1/2, 1/2, 1/2)": [185, 195, 203, 267, 273, 290, 297, 303, 305, 332, 342, 342, 346, 377, 387, 392, 399, 403, 414, 417, 430, 437, 454, 455, 489, 514, 517, 541, 557, 572], "q = (1/2, 1/2, 0)": [185, 195, 199, 259, 280, 282, 284, 294, 310, 337, 356, 357, 363, 368, 379, 396, 405, 410, 422, 426, 428, 432, 443, 444, 461, 521, 524, 528, 563, 580]}, "dispersion_cm-1": {"(ζ, 0, 0)": {"ζ = 0": [0, 0, 0, 175, 218, 244, 248, 260, 270, 270, 317, 342, 357, 358, 364, 381, 382, 387, 398, 402, 402, 412, 421, 432, 478, 534, 542, 560, 598, 668], "ζ = 1/2*": [96, 99, 162, 175, 202, 230, 230, 251, 270, 271, 291, 341, 346, 349, 350, 376, 382, 382, 388, 392, 403, 419, 426, 436, 440, 521, 565, 580, 623, 669], "ζ = 1": [145, 164, 186, 197, 198, 209, 218, 243, 261, 275, 313, 333, 334, 339, 342, 361, 378, 383, 387, 391, 392, 405, 406, 423, 427, 521, 592, 621, 621, 652]}, "(0, ζ, 0)": {"ζ = 0": [0, 0, 0, 180, 214, 244, 248, 262, 270, 270, 317, 343, 349, 358, 358, 373, 382, 393, 395, 402, 402, 416, 421, 440, 478, 535, 542, 564, 598, 659], "ζ = 1/2*": [186, 197, 199, 260, 275, 286, 301, 304, 312, 314, 351, 351, 357, 361, 384, 389, 409, 413, 413, 419, 429, 442, 448, 452, 469, 520, 522, 537, 556, 577], "ζ = 1": [145, 164, 186, 197, 198, 209, 218, 243, 261, 275, 313, 333, 334, 339, 342, 361, 378, 383, 387, 391, 392, 405, 406, 423, 427, 521, 592, 621, 621, 652]}, "(0, 0, ζ)": {"ζ = 0": [0, 0, 0, 175, 214, 248, 248, 260, 270, 270, 317, 342, 350, 358, 371, 381, 382, 387, 398, 402, 402, 407, 421, 440, 478, 529, 542, 561, 598, 669], "ζ = 1/4*": [69, 71, 113, 167, 187, 230, 236, 265, 278, 281, 305, 338, 344, 356, 362, 370, 379, 382, 393, 396, 403, 414, 424, 469, 493, 511, 530, 563, 619, 672], "ζ = 1/2": [121, 124, 143, 143, 195, 219, 228, 246, 266, 283, 287, 335, 341, 356, 365, 368, 376, 377, 382, 394, 404, 414, 452, 474, 495, 510, 517, 567, 634, 674]}}, "density_of_states": {"bin_width_cm-1": 40, "percent_of_modes": [0, 0, 1, 2, 7, 5, 9, 8, 12, 17, 14, 7, 4, 5, 4, 3, 1]}, "mean_frequency_cm-1": 370, "mean_frequency_by_element_cm-1": {"Mg": 338, "Mn": 211, "O": 427}, "debye_temperature_of_the_mean_frequency_K": 710, "widest_gap_cm-1": 0, "zero_point_energy_meV_per_atom": 68.8, "vibrational_free_energy_meV_per_atom": {"50 K": 69, "100 K": 68, "200 K": 63, "298 K": 51, "600 K": -23, "1000 K": -176}, "vibrational_entropy_J_per_K_mol_atoms": {"50 K": 0.2, "100 K": 1.9, "200 K": 8.6, "298 K": 15.3, "600 K": 30.4, "1000 K": 42.6}, "isochoric_heat_capacity_J_per_K_mol_atoms": {"50 K": 0.8, "100 K": 5.1, "200 K": 14.4, "298 K": 19.0, "600 K": 23.2, "1000 K": 24.3}, "isochoric_specific_heat_at_298_K_J_per_g_K": 0.82, "mean_on_site_force_constant_N_per_m": {"Mg": 179, "Mn": 167, "O": 182}, "rms_displacement_along_one_axis_at_298_K_Å": {"Mg": 0.065, "Mn": 0.066, "O": 0.066}, "rms_displacement_along_one_axis_at_0_K_Å": {"Mg": 0.048, "Mn": 0.04, "O": 0.052}, "rms_displacement_by_axis_at_298_K_Å": {"Mg": {"a": 0.065, "b": 0.065, "c": 0.065}, "Mn": {"a": 0.065, "b": 0.068, "c": 0.065}, "O": {"a": 0.066, "b": 0.065, "c": 0.066}}}, "ground_state": {"method": "r²SCAN+U", "program": "dft", "energy_above_hull_meV_per_atom": 16, "magnetic_order": "antiferromagnetic"}, "notes_on_the_results": {"notes": ["The zone's boundary is listed only where a wave doubles the cell. The softest mode there has 70% of its kinetic energy on Mn, 15% on Mg and 15% on O, and moves the atoms mostly along b. Mn moves furthest.", "The spectrum has no gap wider than 6 cm⁻¹.", "The forces are those of its calculated antiferromagnetic order at 0 K."]}, "run_times": {"this_property": ["r²SCAN+U single point, 333 runs (spin-polarised): from 8 s (20 atoms, 96 k-points) to 2.8 min (80 atoms, 24 k-points) on 16 vCPUs, summing to 4.2 h.", "PBEsol+U single point (20 atoms, 60 k-points, spin-polarised): 12 s on 4 vCPUs (AMD EPYC).", "PBEsol+U single point (20 atoms, 210 k-points, spin-polarised): 15 s on 16 vCPUs (AMD EPYC).", "PBEsol+U relaxation (20 atoms, 60 k-points, spin-polarised, 5 steps): 7 s on 16 vCPUs (AMD EPYC).", "PBEsol+U single point with band energies, 2 runs (20 atoms, 210 k-points, spin-polarised): 13 s (bands at 14 k-points) and 25 s (bands at 149 k-points) on 16 vCPUs (AMD EPYC).", "PBEsol+U DFPT permittivity and Born charges with their ground state (20 atoms, 80 k-points, further k-points of its own for the field's response, spin-polarised): 35 s on 16 vCPUs (AMD EPYC).", "phonopy, phonon spectrum and thermal properties from given force constants (10 atoms): 5 s on 4 vCPUs (AMD EPYC).", "phonopy, phonon density of states from given force constants (10 atoms): 3 s on 4 vCPUs (AMD EPYC).", "phonopy, phonon dispersion from given force constants (10 atoms): 2 s on 4 vCPUs (AMD EPYC).", "Together these used 67 vCPU-hours."]}}